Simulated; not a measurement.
{"formula": "Ca2Sn2S5", "space_group": "Cmc2_1", "property": "Mössbauer parameters", "of": {"nucleus": "119Sn"}, "method": {"name": "r²SCAN+rVV10", "program": "dft", "known_error": "In our tests its isomer shifts missed 27 measured ones by 0.12 mm/s on average, and its splittings were typically a quarter off, and too large for tin(II)."}, "notes": ["The parameters are for atoms at rest. Velocities are for the γ ray of 23.87 keV. The splitting has the sign of eQVzz, for the excited level's tabulated quadrupole moment Q of −132 mb (Stone, IAEA, INDC(NDS)-0833, 2021). A site's number counts its element's sites in the structure's order.", "The isomer shift is against CaSnO₃ or SnO₂, from the density at the nucleus by a straight line that is fitted to the measured shifts of 27 sites. How well it ranks similar crystals hasn't been tested.", "Spin–orbit coupling is left out, which can move the gradients at and beside Sn. In our tests it moved some heavy elements' by next to nothing, and Bi's in Bi₂Se₃ by over half.", "Where the asymmetry is near 1, the signs and Vzz's axis say little.", "The remaining notes are on the crystal's structure and ground state.", "The gap in r²SCAN+rVV10 is typically 20 to 30% too narrow, by our tests."], "values": {"sites": {"Sn1": {"isomer_shift_mm_per_s": 3.47, "quadrupole_splitting_mm_per_s": 1.12, "Vzz_1e21_V_per_m2": -13.4, "asymmetry": 0.22, "Vzz_axis": "at 29° to its shortest bond (to S)"}, "Sn2": {"isomer_shift_mm_per_s": 1.35, "quadrupole_splitting_mm_per_s": 0.89, "Vzz_1e21_V_per_m2": -9.57, "asymmetry": 0.86, "Vzz_axis": "at 27° to its shortest bond (to S)"}}, "mean_isomer_shift_mm_per_s": 2.41}, "structure": {"cell": {"a": 3.849, "b": 19.276, "c": 12.199}, "sites": [["Ca", "4a", 0, 0.1315, 0], ["Ca", "4a", 0, 0.1472, 0.3305], ["Sn", "4a", 0, 0.2021, 0.6144], ["Sn", "4a", 0, 0.4741, 0.2545], ["S", "4a", 0, 0.0064, 0.6316], ["S", "4a", 0, 0.2749, 0.9646], ["S", "4a", 0, 0.3326, 0.6599], ["S", "4a", 0, 0.3604, 0.3294], ["S", "4a", 0, 0.4493, 0.9035]], "relaxed_in": "r²SCAN+rVV10", "starting_structure": "a calculated one from the Open Quantum Materials Database"}, "ground_state": {"method": "r²SCAN+rVV10", "program": "dft", "energy_above_hull_meV_per_atom": 108, "magnetic_order": "none"}, "notes_on_the_results": {"notes": ["By Löwdin's projections, Sn1's valence shell holds 1.83 s and 1.71 p electrons, of which the p orbital along the axis of Vzz holds 0.67 electrons, and the two across it 0.52 each on average; Sn2's valence shell holds 1.17 s and 2.00 p electrons, of which the p orbital along the axis of Vzz holds 0.68 electrons, and the two across it 0.66 each on average. These counts move charge from anions to cations, so they compare only between sites with like neighbours, and to about 0.03 electron. In our tests an imbalance of under 0.2 electron followed the gradient poorly. In a few test crystals an s electron was worth about +3.6 mm/s of shift, and a p electron −0.4."]}, "run_times": {"this_property": ["r²SCAN+rVV10 single point with electric field gradients (18 atoms, 80 k-points): 19 s on 16 vCPUs (AMD EPYC).", "r²SCAN+rVV10 single point (18 atoms, 80 k-points): 19 s on 16 vCPUs (AMD EPYC).", "Together these used 10 vCPU-minutes."]}}